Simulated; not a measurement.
{"formula": "RhNb3(PO4)6", "space_group": "R3", "property": "Seebeck coefficient against doping and temperature", "of": {"carriers": "electrons"}, "method": {"name": "Boltzmann equation at a constant relaxation time, on HSE06's bands with spin–orbit coupling, as our own script fitted them to its levels and r²SCAN's", "program": "The DFT code and BoltzTraP2 26.3.1", "known_error": "In our only tests with gaps over 1 eV in r²SCAN, on three oxides and TiCoSb, whose gaps reach 2.2 eV, it fell short of all 14 measured coefficients, typically by a third."}, "notes": ["BoltzTraP2 interpolated the bands from 39 k-points that symmetry leaves distinct, and misses further points near the edges by about 3 meV.", "Each mass is that of one parabolic band with as many electrons and the same conductivity or Seebeck coefficient.", "The values without an axis are for grains of all orientations side by side.", "While one sign of carrier conducts, the coefficient depends on how the relaxation time changes with energy, and not on its length. The second set of values has scattering in proportion to the density of states, which in doped crystals missed measurements by more, nearly always falling short, and sometimes had the wrong sign.", "Doping only moves the Fermi level in the static crystal's bands, which is crude at 10²¹ per cm³. Phonon drag and polarons are left out, and whether the crystal can be so doped or so heated isn't calculated.", "The remaining notes are on the crystal's structure and ground state.", "In our tests on compounds of Rh, Ir, Pd, Pt or Au with oxygen or a halogen, the gap in r²SCAN was typically 30 to 50% narrower than HSE06's, which may itself be too wide."], "caution": "Some of these results are doubtful; see the notes after them.", "structure": {"cell": {"a": 8.567, "c": 22.302}, "sites": [["Rh", "3a", 0, 0, 0.0021], ["Nb", "3a", 0, 0, 0.217], ["Nb", "3a", 0, 0, 0.4987], ["Nb", "3a", 0, 0, 0.7131], ["P", "9b", 0.0056, 0.2798, 0.1044], ["P", "9b", 0.0082, 0.7183, 0.6076], ["O", "9b", 0.001, 0.8131, 0.2661], ["O", "9b", 0.0073, 0.8185, 0.5504], ["O", "9b", 0.0586, 0.2168, 0.7595], ["O", "9b", 0.0746, 0.2202, 0.0524], ["O", "9b", 0.1466, 0.4786, 0.1162], ["O", "9b", 0.1588, 0.4743, 0.8293], ["O", "9b", 0.1774, 0.7163, 0.3271], ["O", "9b", 0.1909, 0.7384, 0.6143]], "relaxed_in": "r²SCAN", "starting_structure": "a guess, made by putting other elements into another crystal's structure, and relaxing or resizing it with learned potentials"}, "values": {"net_doping_per_cm3": [1e+18, 1e+19, 1e+20, 1e+21], "seebeck_coefficient_microvolt_per_K": {"300 K": [-723, -525, -326, -127], "600 K": [-770, -571, -372, -172], "900 K": [-796, -598, -399, -199]}, "seebeck_coefficient_with_scattering_by_density_of_states_microvolt_per_K": {"300 K": [-685, -487, -291, -117], "600 K": [-759, -561, -363, -166], "900 K": [-790, -591, -393, -194]}, "seebeck_coefficient_by_axis_microvolt_per_K": {"a": {"300 K": [-722, -524, -326, -126], "600 K": [-769, -570, -372, -171], "900 K": [-795, -596, -398, -197]}, "c": {"300 K": [-725, -526, -328, -128], "600 K": [-771, -572, -374, -174], "900 K": [-799, -601, -402, -202]}}, "conductivity_over_relaxation_time_1e18_per_ohm_m_s": {"300 K": [0.0039, 0.039, 0.38, 3.1], "600 K": [0.0023, 0.023, 0.22, 2.0], "900 K": [0.0016, 0.016, 0.16, 1.4]}, "conductivity_over_relaxation_time_by_axis_1e18_per_ohm_m_s": {"a": {"300 K": [0.004, 0.04, 0.39, 3.1], "600 K": [0.0023, 0.023, 0.23, 2.0], "900 K": [0.0016, 0.016, 0.16, 1.4]}, "c": {"300 K": [0.0037, 0.037, 0.37, 3.0], "600 K": [0.0022, 0.022, 0.22, 1.9], "900 K": [0.0016, 0.016, 0.15, 1.4]}}, "fermi_level_above_the_conduction_band_bottom_eV": {"300 K": [-0.17, -0.11, -0.05, 0.02], "600 K": [-0.39, -0.27, -0.15, -0.02], "900 K": [-0.62, -0.44, -0.26, -0.07]}, "conductivity_mass_in_electron_masses": {"300 K": [7.2, 7.3, 7.4, 9.1], "600 K": [12, 12, 13, 14], "900 K": [18, 18, 18, 20]}, "seebeck_mass_in_electron_masses": {"300 K": [5.9, 5.9, 5.8, 4.8], "600 K": [4.2, 4.2, 4.2, 3.7], "900 K": [3.5, 3.5, 3.4, 3.2]}, "highest_power_factor_over_relaxation_time_1e10_W_per_m_K2_s": {"300 K": 6.1, "600 K": 6.0, "900 K": 5.6}, "doping_at_that_power_factor_per_cm3": {"300 K": 5e+20, "600 K": 7e+20, "900 K": 1e+21}, "seebeck_coefficient_at_that_power_factor_microvolt_per_K": {"300 K": -194, "600 K": -199, "900 K": -199}, "gap_of_these_bands_eV": 3.23}, "ground_state": {"method": "r²SCAN", "program": "dft", "energy_above_hull_meV_per_atom": 0, "magnetic_order": "none"}, "notes_on_the_results": {"notes": ["The electrons are so heavy that they may hop rather than move in bands, which the calculation assumes.", "The bands are r²SCAN's, corrected by a fit to HSE06's own levels at 23 k-points. Near the edges the fit misses a point that is left out of it by about 2 meV, on average.", "The bands have a gap of 3.23 eV, against a gap of 1.89 eV in r²SCAN with spin–orbit coupling.", "Within 0.3 eV of their bottom, the conduction bands have minima at the zone-boundary point k = (0, 0.5, 1) (3 valleys), at the zone-boundary point k = (0, 0, 1.5) (one valley, in one spin–orbit branch, 0.01 eV higher), at Γ (one valley, in one spin–orbit branch, 0.03 eV higher), at Γ (one valley, 0.05 eV higher) and further off at other points. Here k is in the reciprocal axes of the conventional cell. Valleys with a barrier of under 15 meV between them count as one. Where the coupling parts the spins, a valley that is named for a point may lie beside it.", "The highest power factor is sought among the dopings of 10¹⁷ to 10²¹ per cm³ that give the coefficient the carriers' own sign, and leave the Fermi level within 0.5 eV of the gap. At 900 K it is still rising at one of those limits."]}, "run_times": {"this_property": ["r²SCAN+SOC single point with band energies, 4 runs (34 atoms, 25 k-points): from 32 s (bands at 4 k-points) to 2.3 min (bands at 39 k-points) on 16 vCPUs (Intel Xeon), summing to 5.2 min.", "Gaussian-process model of a hybrid's correction to the bands, 3 runs: 1 to 2 s each on 4 vCPUs (AMD EPYC), summing to 5 s.", "HSE06+SOC single point with band energies, 3 runs (34 atoms, 2×2×2 k-mesh, light settings): from 86 s (bands at 1 k-point) to 7.0 min (bands at 9 k-points) on 32 vCPUs (Intel Xeon), summing to 15 min.", "BoltzTraP2, band interpolation and Boltzmann transport (34 atoms, 28 bands, 39 irreducible k-points): 9 s on 4 vCPUs (AMD EPYC).", "BoltzTraP2, band interpolation and search for valleys (34 atoms, 28 bands, 39 irreducible k-points): 4 s on 4 vCPUs (AMD EPYC).", "Together these used 9.2 vCPU-hours."]}}